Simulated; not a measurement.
{"formula": "ZnAl4As4Se", "space_group": "R3m", "property": "band gap under pressure", "method": {"name": "r²SCAN, from cells of slightly less and more volume with the shape and atoms relaxed, at 0 K", "program": "dft", "known_error": "In our tests of r²SCAN on nine mostly stiff crystals without moments, the gap's dE/d ln V was on average 1.0 eV from the measured one and its dE/dP 7 meV per GPa, though a soft crystal's error per GPa can be many times that."}, "notes": ["The remaining notes are on the crystal's structure and ground state.", "The gap in r²SCAN is typically 20 to 30% too narrow, by our tests."], "structure": {"cell": {"a": 4.014, "c": 49.143}, "sites": [["Zn", "3a", 0, 0, 0], ["Al", "3a", 0, 0, 0.1985], ["Al", "3a", 0, 0, 0.3984], ["Al", "3a", 0, 0, 0.5984], ["Al", "3a", 0, 0, 0.7984], ["As", "3a", 0, 0, 0.0488], ["As", "3a", 0, 0, 0.2489], ["As", "3a", 0, 0, 0.4487], ["As", "3a", 0, 0, 0.8487], ["Se", "3a", 0, 0, 0.6476]], "relaxed_in": "r²SCAN", "starting_structure": "a calculated one, made by putting other elements into a structure from the Materials Project or the Crystallography Open Database and relaxing it with the learned potential PET-OMat"}, "values": {"gap_slope_with_pressure_meV_per_GPa": -26.2, "gap_slope_with_log_volume_eV": 1.92, "least_direct_gap_slope_with_log_volume_eV": -5.12, "hydrostatic_bulk_modulus_GPa": 73.3}, "ground_state": {"method": "r²SCAN", "program": "dft", "energy_above_hull_meV_per_atom": 4, "band_gap_eV": 1.84, "magnetic_order": "none"}, "notes_on_the_results": {"notes": ["With 2% less and more volume (steps of 0.02 in ln V), and the shape and atoms relaxed, the pressure changes by +1.53 and −1.40 GPa, which is a bulk modulus of 73.3 GPa. Each 1% of volume changes a by 0.34% and c by 0.33%.", "The r²SCAN gap changes by −40 meV when squeezed and by +37 meV when stretched, so dE/d ln V is 1.92 eV and dE/dP is −26.2 meV per GPa.", "The least direct gap changes by +98 meV when squeezed and by −107 meV when stretched, so its dE/d ln V is −5.12 eV and its dE/dP is 69.8 meV per GPa."]}, "run_times": {"this_property": ["r²SCAN relaxation in a fixed cell, 5 runs (10 atoms, 196 k-points): from 8 s (1 step) to 23 s (4 steps) on 16 vCPUs (AMD EPYC), summing to 80 s.", "r²SCAN single point with band energies, 3 runs (10 atoms, 49 k-points, bands at 25 k-points): 12 to 13 s each on 4 vCPUs (AMD EPYC), summing to 38 s.", "Together these used 24 vCPU-minutes."]}}